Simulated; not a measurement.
{"formula": "C12H16Cl3Cu3N4", "space_group": "P-1", "property": "band gap", "method": {"name": "HSE06, without phonons or spin–orbit coupling, but for the values that name the coupling", "program": "dft", "known_error": "In our tests on 80 compounds of Cu or Ag, HSE06 missed the measured gap by 0.35 eV on average, and was usually too narrow."}, "notes": ["Coordinates of k are in the reciprocal axes of the conventional cell.", "The remaining notes are on the crystal's structure and ground state.", "r²SCAN binds monovalent Cu in halides too weakly against divalent Cu and the metal, by 0.3 to 0.5 eV for each Cu atom in our tests against measurement. So it makes the real CuCl, CuBr and CuI unstable, and halides with less Cu too stable."], "values": {"band_gap_eV": 2.52, "gap_type": "direct", "valence_top_at": "zone-boundary point k = (0.5, 0, 0)", "conduction_bottom_at": "zone-boundary point k = (0.5, 0, 0)", "least_direct_gap_eV": 2.52, "band_gap_with_spin_orbit_eV": 2.5}, "structure": {"cell": {"a": 6.995, "b": 9.04, "c": 12.876, "alpha": 83.22, "beta": 85.95, "gamma": 82.18}, "sites": [["N", "2i", 0.0407, 0.2327, 0.014], ["N", "2i", 0.1247, 0.8652, 0.152], ["N", "2i", 0.3711, 0.2371, 0.4469], ["N", "2i", 0.4039, 0.8463, 0.3802], ["H", "2i", 0.0773, 0.6847, 0.5222], ["H", "2i", 0.0928, 0.733, 0.3837], ["H", "2i", 0.1424, 0.0098, 0.8209], ["H", "2i", 0.1621, 0.5568, 0.898], ["H", "2i", 0.1843, 0.0928, 0.5225], ["H", "2i", 0.2051, 0.5578, 0.4399], ["H", "2i", 0.2872, 0.0904, 0.9733], ["H", "2i", 0.3188, 0.5073, 1.0031], ["H", "2i", 0.2859, 0.6496, 0.6833], ["H", "2i", 0.3724, 0.6463, 0.9006], ["H", "2i", 0.3493, 0.4998, 0.6073], ["H", "2i", 0.3851, 0.0186, 0.6763], ["H", "2i", 0.4456, 0.5985, 0.1482], ["H", "2i", 0.4833, 0.7834, 0.1675], ["H", "2i", 0.476, 0.2796, 0.9591], ["H", "2i", 0.4744, 0.4453, 0.3162], ["Cu", "2i", 0.1583, 0.2803, 0.1356], ["Cu", "2i", 0.2123, 0.2719, 0.329], ["Cu", "2i", 0.2386, 0.9346, 0.2687], ["C", "2i", 0.0608, 0.0883, 0.8699], ["C", "2i", 0.141, 0.1341, 0.953], ["C", "2i", 0.1427, 0.7162, 0.0091], ["C", "2i", 0.171, 0.6771, 0.4509], ["C", "2i", 0.2275, 0.7691, 0.091], ["C", "2i", 0.2546, 0.6, 0.9488], ["C", "2i", 0.3168, 0.1403, 0.528], ["C", "2i", 0.3508, 0.7453, 0.4591], ["C", "2i", 0.4036, 0.5951, 0.635], ["C", "2i", 0.4324, 0.7155, 0.1131], ["C", "2i", 0.4273, 0.0996, 0.613], ["C", "2i", 0.4637, 0.7036, 0.5465], ["Cl", "2i", 0.0135, 0.8984, 0.6642], ["Cl", "2i", 0.0955, 0.479, 0.2286], ["Cl", "2i", 0.4385, 0.1226, 0.1675]], "relaxed_in": "r²SCAN+rVV10", "starting_structure": "a measured one from the Crystallography Open Database"}, "ground_state": {"method": "r²SCAN+rVV10", "program": "dft", "energy_above_hull_meV_per_atom": 209, "band_gap_eV": 1.28, "magnetic_order": "none"}, "notes_on_the_results": {"notes": ["The gap with spin–orbit coupling is HSE06's, less the 0.02 eV that the coupling takes from the gap in r²SCAN on this structure.", "The remaining notes are on the crystal's structure and ground state.", "Its volume ends 8% smaller than in the measured structure from which it began. The calculation leaves out thermal and zero-point expansion."]}, "run_times": {"this_property": ["HSE06 single point with band energies (76 atoms, 12 k-points, bands at 7 k-points): 55 s on 32 vCPUs (AMD EPYC).", "r²SCAN single point, 2 runs (76 atoms): 11 s (18 k-points) and 27 s (60 k-points) on 16 vCPUs (AMD EPYC).", "r²SCAN single point with band energies, 2 runs (76 atoms, 18 k-points): 27 s (bands at 46 k-points) and 34 s (bands at 70 k-points) on 16 vCPUs (AMD EPYC).", "r²SCAN+SOC single point with band energies (76 atoms, 18 k-points, with a search for the band edges over many further k-points): 64 s on 16 vCPUs (AMD EPYC).", "Together these used 73 vCPU-minutes.", "Of these, the runs added for a study of the band edges with spin–orbit coupling (methods run: r²SCAN, r²SCAN+SOC) used 43 vCPU-minutes.", "A calculation may also rest on runs that weren't added for it."]}}